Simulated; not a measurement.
{"material": "Sn(100) on Si₂N₂O(010) (sinoite structure)", "family": "metal films on covalent crystals", "design": {"metal": "Sn(100)", "substrate": "Si2N2O(010)"}, "interface": "Sn(100) on Si₂N₂O(010) (sinoite structure)", "metal_structure": "β-tin", "model": "A clean film on a clean face, at 0 K. It is strained to a common cell with at least six of its atoms to a layer, and never to a smaller one or a multiple of that, even where the two lattices match, so it usually meets the face at many different sites. The work of adhesion is the work to part them, or twice the metal's surface energy if that is less. The contact angle follows from it by the Young–Dupré equation.", "method": "r²SCAN+rVV10 with PAW at 450 eV, in the DFT code. The learned potential PET-MAD searched for the face's reconstruction and the film's placing, and DFT relaxed the lowest that it found, with the ceramic's lower half held and the film's outer layers rigid. There is no dipole correction. Each material's crystal and surface energy, and an insulator's band edges, were calculated once beforehand, and aren't among this design's timed runs.", "check_against_measurements": {"summary": "This method failed its check. The work of adhesion was compared with published wetting, mostly read at second hand. Nearly all is of liquid drops, whose works were divided by 0.78, the median ratio of the liquids' measured tensions to the calculated surface energies. On 27 pairs, changes were 0.65 J/m² off, where 0.45 was allowed and predicting none gives 0.61, and the values were 0.7 J/m² too high on average, perhaps because the measured faces were oxidised. Changes of metal on one crystal were 0.44 off, against 0.70, and changes of crystal 0.92, against 0.36. The angle was not scored, and the height and the barrier are unchecked. Only six of the listed crystals were compared, and no film of Sb, Bi or a compound.", "properties": {}}, "caution": "Some of these results are doubtful; see the notes after them.", "work_of_adhesion_J_per_m2": 1.19, "work_to_part_J_per_m2": 1.23, "work_to_part_before_sides_relax_J_per_m2": 2.5, "work_to_part_by_PET_MAD_J_per_m2": 0.9, "given_back_as_sides_relax_J_per_m2": {"film": 0.4, "ceramic": 0.87}, "contact_angle_degrees": 0, "metal_surface_energy_J_per_m2": 0.59, "ceramic_surface_energy_mean_of_both_faces_J_per_m2": 2.42, "first_layer_above_highest_ceramic_atom_angstrom": 2.26, "first_layer_to_nearest_ceramic_atom": {"Sn–N": {"least_angstrom": 2.12, "mean_angstrom": 3.04, "film_atoms": 14, "film_atoms_near_the_least": 6, "near_means_within_angstrom": 0.35}, "Sn–Si": {"least_angstrom": 2.62, "mean_angstrom": 3.32, "film_atoms": 14, "film_atoms_near_the_least": 6, "near_means_within_angstrom": 0.35}, "Sn–O": {"least_angstrom": 3.13, "mean_angstrom": 3.7, "film_atoms": 14, "film_atoms_near_the_least": 4, "near_means_within_angstrom": 0.35}}, "in_the_top_angstrom_of_a_cell_of_the_bare_face": "2 N, 2 O and 2 Si", "area_angstrom2": 128.9, "film_principal_strains": [0.0463, -0.0494], "angle_as_laid_between_film_shortest_in_plane_bond_and_face_shortest_repeat_degrees": 26.0, "k_mesh": [3, 2, 1], "electron_barrier_with_HSE06_edges_eV": 4.16, "ceramic_HSE06_gap_on_its_mesh_eV": 6.68, "barrier_range_over_the_middle_atoms_eV": 0.29, "barrier_definition": "The bulk's HSE06 conduction edge, lined up on the electrostatic potential at the slab's middle atoms, less the slab's r²SCAN+rVV10 Fermi level. The range is the span of those atoms' line-ups. That span is between single sites of a thin, relaxed slab, and isn't the mean's error. In 173 test designs the innermost atoms alone moved the mean by at most about 0.25 eV.", "bulk_HSE06_and_r2SCAN_edges_seconds_on_16_CPUs": 11, "crystals": ["Si₂N₂O is indexed in Cmc21, with a = 8.867 Å, b = 5.481 Å, c = 4.845 Å, as DFT relaxed it. It started from the Crystallography Open Database's entry 2000185, which PET-MAD relaxed first."], "structure_relaxed_by_PET_MAD": {"cell_angstrom": [[-8.867, 0.0, 0.0], [0.0, -14.535, 0.0], [0.0, 0.0, 29.401]], "elements": ["N", "N", "N", "N", "N", "N", "Si", "Si", "Si", "Si", "Si", "Si", "O", "O", "O", "O", "O", "O", "Si", "Si", "Si", "Si", "Si", "Si", "N", "N", "N", "N", "N", "N", "N", "N", "N", "N", "N", "N", "Si", "Si", "Si", "Si", "Si", "Si", "O", "O", "O", "O", "O", "O", "Si", "Si", "Si", "Si", "Si", "Si", "N", "N", "N", "N", "N", "N", "N", "N", "N", "N", "N", "N", "Si", "Si", "Si", "Si", "Si", "Si", "O", "O", "O", "O", "O", "O", "Si", "Si", "Si", "Si", "Si", "Si", "N", "N", "N", "N", "N", "N", "Sn", "Sn", "Sn", "Sn", "Sn", "Sn", "Sn", "Sn", "Sn", "Sn", "Sn", "Sn", "Sn", "Sn", "Sn", "Sn", "Sn", "Sn", "Sn", "Sn", "Sn", "Sn", "Sn", "Sn", "Sn", "Sn", "Sn", "Sn", "Sn", "Sn", "Sn", "Sn", "Sn", "Sn", "Sn", "Sn", "Sn", "Sn", "Sn", "Sn", "Sn", "Sn", "Sn", "Sn", "Sn", "Sn", "Sn", "Sn", "Sn", "Sn", "Sn", "Sn", "Sn", "Sn", "Sn", "Sn"], "positions_angstrom": [[-6.323, -5.568, 5.5], [-6.323, -0.723, 5.5], [-6.323, -10.413, 5.5], [-2.544, -5.568, 5.5], [-2.544, -0.723, 5.5], [-2.544, -10.413, 5.5], [-5.902, -7.06, 5.893], [-5.902, -2.215, 5.893], [-5.902, -11.905, 5.893], [-2.966, -7.06, 5.892], [-2.966, -2.215, 5.892], [-2.966, -11.905, 5.892], [-4.434, -7.669, 5.568], [-4.434, -2.824, 5.568], [-4.434, -12.514, 5.568], [-0.0, -4.967, 6.425], [-0.0, -0.122, 6.425], [-0.0, -9.812, 6.425], [-7.265, -9.708, 6.689], [-7.265, -4.863, 6.689], [-7.265, -0.018, 6.689], [-1.602, -9.708, 6.689], [-1.602, -4.863, 6.689], [-1.602, -0.018, 6.689], [-6.849, -8.028, 6.904], [-6.849, -3.183, 6.904], [-6.849, -12.873, 6.904], [-2.018, -8.028, 6.904], [-2.018, -3.183, 6.904], [-2.018, -12.872, 6.904], [-1.917, -5.59, 8.267], [-1.917, -0.745, 8.267], [-1.917, -10.435, 8.267], [-6.95, -5.59, 8.267], [-6.95, -0.745, 8.267], [-6.95, -10.435, 8.267], [-1.562, -7.266, 8.415], [-1.562, -2.42, 8.415], [-1.562, -12.11, 8.415], [-7.304, -7.265, 8.415], [-7.304, -2.42, 8.415], [-7.304, -12.11, 8.415], [0.0, -7.532, 8.77], [0.0, -2.687, 8.77], [0.0, -12.377, 8.77], [-4.423, -5.119, 9.188], [-4.444, -0.234, 9.14], [-4.438, -9.942, 9.141], [-2.868, -9.682, 9.491], [-2.847, -4.86, 9.528], [-2.869, -14.527, 9.483], [-6.005, -9.701, 9.518], [-6.002, -4.853, 9.494], [-6.016, -14.535, 9.502], [-2.482, -8.011, 9.678], [-2.504, -3.175, 9.636], [-2.509, -12.861, 9.625], [-6.337, -8.017, 9.626], [-6.345, -3.178, 9.61], [-6.4, -12.864, 9.672], [-6.392, -5.589, 11.006], [-6.366, -0.781, 11.004], [-6.329, -10.441, 11.077], [-2.487, -5.586, 11.075], [-2.514, -0.718, 11.006], [-2.536, -10.459, 10.995], [-5.981, -7.258, 11.145], [-6.004, -2.456, 11.134], [-6.016, -12.132, 11.2], [-2.804, -7.285, 11.247], [-2.86, -2.395, 11.138], [-2.872, -12.135, 11.148], [-4.406, -7.48, 11.503], [-4.429, -2.658, 11.452], [-4.438, -12.379, 11.457], [-0.065, -5.045, 12.046], [0.008, -0.149, 11.873], [0.028, -9.897, 11.62], [-7.347, -9.598, 12.208], [-7.322, -4.834, 12.26], [-7.282, -14.558, 12.248], [-1.504, -9.7, 12.138], [-1.636, -4.726, 12.319], [-1.569, -14.484, 12.241], [-6.928, -7.971, 12.347], [-6.896, -3.2, 12.374], [-6.813, -12.935, 12.491], [-1.897, -8.086, 12.468], [-1.953, -3.062, 12.395], [-2.005, -12.862, 12.423], [-15.878, -16.511, 14.099], [-8.931, -18.195, 15.52], [-11.467, -19.904, 14.762], [-7.744, -24.569, 14.872], [-13.604, -21.996, 15.155], [-10.606, -26.029, 14.053], [-13.03, -14.574, 15.546], [-8.848, -13.126, 15.736], [-10.689, -16.319, 14.13], [-13.408, -17.642, 15.388], [-10.025, -22.403, 14.561], [-7.285, -21.266, 14.069], [-13.131, -24.898, 15.038], [-15.017, -27.165, 14.491], [-6.79, -12.563, 18.108], [-9.692, -14.898, 18.109], [-12.015, -16.892, 18.066], [-8.163, -20.906, 18.019], [-14.506, -18.99, 17.979], [-10.602, -23.02, 17.919], [-13.325, -25.087, 17.923], [-14.688, -15.398, 17.991], [-8.117, -17.343, 18.134], [-10.971, -19.718, 17.888], [-7.231, -23.769, 17.807], [-13.367, -21.755, 18.03], [-9.617, -25.832, 18.045], [-12.129, -13.23, 18.087], [-15.247, -15.892, 20.968], [-8.913, -17.969, 20.968], [-11.447, -20.045, 20.968], [-7.647, -24.198, 20.968], [-13.98, -22.122, 20.968], [-10.18, -26.274, 20.968], [-12.713, -13.816, 20.968], [-8.913, -14.335, 20.968], [-11.447, -16.411, 20.968], [-13.98, -18.488, 20.968], [-10.18, -22.641, 20.968], [-7.647, -20.564, 20.968], [-12.713, -24.717, 20.968], [-15.247, -26.793, 20.968], [-7.013, -12.778, 23.901], [-9.547, -14.854, 23.901], [-12.08, -16.93, 23.901], [-8.28, -21.083, 23.901], [-14.613, -19.007, 23.901], [-10.813, -23.16, 23.901], [-13.347, -25.236, 23.901], [-14.614, -15.373, 23.901], [-8.28, -17.45, 23.901], [-10.814, -19.526, 23.901], [-7.013, -23.679, 23.901], [-13.347, -21.602, 23.901], [-9.547, -25.755, 23.901], [-12.08, -13.297, 23.901]]}, "structure_relaxed_by_DFT": {"cell_angstrom": [[-8.867, 0.0, 0.0], [0.0, -14.535, 0.0], [0.0, 0.0, 29.401]], "elements": ["N", "N", "N", "N", "N", "N", "Si", "Si", "Si", "Si", "Si", "Si", "O", "O", "O", "O", "O", "O", "Si", "Si", "Si", "Si", "Si", "Si", "N", "N", "N", "N", "N", "N", "N", "N", "N", "N", "N", "N", "Si", "Si", "Si", "Si", "Si", "Si", "O", "O", "O", "O", "O", "O", "Si", "Si", "Si", "Si", "Si", "Si", "N", "N", "N", "N", "N", "N", "N", "N", "N", "N", "N", "N", "Si", "Si", "Si", "Si", "Si", "Si", "O", "O", "O", "O", "O", "O", "Si", "Si", "Si", "Si", "Si", "Si", "N", "N", "N", "N", "N", "N", "Sn", "Sn", "Sn", "Sn", "Sn", "Sn", "Sn", "Sn", "Sn", "Sn", "Sn", "Sn", "Sn", "Sn", "Sn", "Sn", "Sn", "Sn", "Sn", "Sn", "Sn", "Sn", "Sn", "Sn", "Sn", "Sn", "Sn", "Sn", "Sn", "Sn", "Sn", "Sn", "Sn", "Sn", "Sn", "Sn", "Sn", "Sn", "Sn", "Sn", "Sn", "Sn", "Sn", "Sn", "Sn", "Sn", "Sn", "Sn", "Sn", "Sn", "Sn", "Sn", "Sn", "Sn", "Sn", "Sn"], "positions_angstrom": [[-6.323, -5.568, 5.5], [-6.323, -0.723, 5.5], [-6.323, -10.413, 5.5], [-2.544, -5.568, 5.5], [-2.544, -0.723, 5.5], [-2.544, -10.413, 5.5], [-5.902, -7.06, 5.893], [-5.902, -2.215, 5.893], [-5.902, -11.905, 5.893], [-2.966, -7.06, 5.892], [-2.966, -2.215, 5.892], [-2.966, -11.905, 5.892], [-4.434, -7.669, 5.568], [-4.434, -2.824, 5.568], [-4.434, -12.514, 5.568], [-0.0, -4.967, 6.425], [-0.0, -0.122, 6.425], [-0.0, -9.812, 6.425], [-7.265, -9.708, 6.689], [-7.265, -4.863, 6.689], [-7.265, -0.018, 6.689], [-1.602, -9.708, 6.689], [-1.602, -4.863, 6.689], [-1.602, -0.018, 6.689], [-6.849, -8.028, 6.904], [-6.849, -3.183, 6.904], [-6.849, -12.873, 6.904], [-2.018, -8.028, 6.904], [-2.018, -3.183, 6.904], [-2.018, -12.872, 6.904], [-1.917, -5.59, 8.267], [-1.917, -0.745, 8.267], [-1.917, -10.435, 8.267], [-6.95, -5.59, 8.267], [-6.95, -0.745, 8.267], [-6.95, -10.435, 8.267], [-1.562, -7.266, 8.415], [-1.562, -2.42, 8.415], [-1.562, -12.11, 8.415], [-7.304, -7.265, 8.415], [-7.304, -2.42, 8.415], [-7.304, -12.11, 8.415], [0.0, -7.532, 8.77], [0.0, -2.687, 8.77], [0.0, -12.377, 8.77], [-4.42, -5.134, 9.17], [-4.443, -0.236, 9.077], [-4.439, -9.942, 9.109], [-2.875, -9.681, 9.479], [-2.85, -4.862, 9.524], [-2.882, -14.529, 9.465], [-6.0, -9.698, 9.506], [-5.994, -4.851, 9.485], [-6.001, -14.533, 9.482], [-2.486, -8.009, 9.677], [-2.509, -3.175, 9.636], [-2.524, -12.862, 9.61], [-6.33, -8.013, 9.623], [-6.33, -3.175, 9.601], [-6.393, -12.863, 9.668], [-6.381, -5.581, 11.002], [-6.314, -0.774, 10.992], [-6.319, -10.432, 11.066], [-2.491, -5.585, 11.074], [-2.55, -0.715, 10.995], [-2.554, -10.46, 10.981], [-5.976, -7.252, 11.14], [-5.99, -2.455, 11.126], [-6.016, -12.124, 11.195], [-2.805, -7.286, 11.246], [-2.869, -2.394, 11.139], [-2.886, -12.136, 11.126], [-4.404, -7.489, 11.517], [-4.427, -2.703, 11.477], [-4.444, -12.389, 11.464], [-0.068, -5.042, 12.043], [0.024, -0.041, 11.602], [0.025, -9.852, 11.548], [-7.358, -9.582, 12.178], [-7.321, -4.826, 12.253], [-7.31, -14.524, 12.16], [-1.499, -9.711, 12.108], [-1.638, -4.714, 12.31], [-1.516, -14.469, 12.157], [-6.929, -7.958, 12.344], [-6.927, -3.179, 12.348], [-6.82, -12.92, 12.487], [-1.903, -8.1, 12.474], [-1.941, -3.045, 12.399], [-2.003, -12.861, 12.388], [-16.049, -16.454, 14.032], [-8.91, -18.366, 15.469], [-11.546, -19.907, 14.693], [-7.785, -24.622, 14.8], [-13.553, -22.067, 15.044], [-10.623, -26.048, 14.005], [-13.014, -14.787, 15.291], [-8.923, -13.176, 15.666], [-10.5, -16.261, 14.084], [-13.661, -17.808, 15.363], [-9.969, -22.342, 14.524], [-7.232, -21.239, 14.081], [-13.166, -24.961, 14.901], [-15.028, -27.218, 14.506], [-6.712, -12.568, 17.948], [-9.843, -15.033, 17.987], [-12.117, -17.02, 17.956], [-8.22, -21.031, 17.844], [-14.662, -19.159, 17.833], [-10.574, -23.116, 17.656], [-13.233, -25.101, 17.79], [-14.645, -15.401, 17.841], [-8.097, -17.319, 18.002], [-10.96, -19.759, 17.698], [-7.165, -23.838, 17.684], [-13.325, -21.799, 17.889], [-9.543, -25.886, 17.929], [-12.203, -13.324, 17.823], [-15.236, -15.943, 20.803], [-8.903, -18.019, 20.803], [-11.436, -20.096, 20.803], [-7.636, -24.248, 20.803], [-13.97, -22.172, 20.803], [-10.17, -26.325, 20.803], [-12.703, -13.866, 20.803], [-8.903, -14.386, 20.803], [-11.436, -16.462, 20.803], [-13.97, -18.538, 20.803], [-10.17, -22.691, 20.803], [-7.636, -20.615, 20.803], [-12.703, -24.768, 20.803], [-15.236, -26.844, 20.803], [-7.003, -12.828, 23.736], [-9.536, -14.905, 23.736], [-12.07, -16.981, 23.736], [-8.27, -21.134, 23.736], [-14.603, -19.058, 23.736], [-10.803, -23.21, 23.736], [-13.336, -25.287, 23.736], [-14.603, -15.424, 23.736], [-8.27, -17.5, 23.736], [-10.803, -19.577, 23.736], [-7.003, -23.729, 23.736], [-13.336, -21.653, 23.736], [-9.536, -25.806, 23.736], [-12.07, -13.347, 23.736]]}, "work_of_adhesion_is_capped": "The calculated work to part is larger than the metal's own work of cohesion, so the work of adhesion is the latter. The work to part is the interface's, and a margin of under about 0.1 J/m² doesn't settle which would break first.", "notes_on_the_results": {"warnings": ["The first layer's atoms have moved sideways against one another by 0.7 Å in rms, so that layer has turned or rearranged under the rest of the film, and the results are for that structure. In PET-MAD this placing takes 0.90 J/m² to part, against a median of 0.79 for all 16.", "The first layer has been pulled out of shape. For 3 of its 14 Sn, the nearest atom of the film's other layers is 4.07 to 4.16 Å away, against 3.05 Å as it was laid. Parting the film just behind that layer wasn't calculated."]}, "run_times": ["search of a film's placings with PET-MAD (146 atoms): 185 s on 16 vCPUs (Intel Xeon).", "r²SCAN+rVV10 relaxation of a slab, 6 runs (56 to 146 atoms): 53 to 1,234 s each on 16 vCPUs (AMD EPYC, Intel Xeon).", "r²SCAN+rVV10 levels of a slab (146 atoms): 146 s on 16 vCPUs (Intel Xeon)."]}